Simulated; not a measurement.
{"formula": "Y2ScZr", "space_group": "P4mm", "property": "relaxed structure and formation energy", "method": {"name": "r²SCAN", "program": "dft", "known_error": "On alloys and other crystals with few anions or none in our tests, it missed measured formation enthalpies by 0.05 eV per atom and volumes by 1.5% on average. Its competing phases and elements may have used any of our builds. Put on one zero, their energies agreed within 0.13 meV per atom in nine of ten, but about one magnetic run in fifty ended in another state."}, "notes": ["A learned potential took the relaxation's first steps, and DFT finished it. No distortion of lower symmetry was looked for, except any that an order of spins or orbitals brings, so the crystal may be unstable against one.", "The hull is built from a list of measured and predicted phases of these elements, in the same method. Most of those were relaxed by a learned potential and then loosely by DFT, which in a few left the potential's cell as it was.", "In our tests the cohesive energies of 22 transition metals missed by 0.4 eV per atom on average, and a compound carries its elements' errors in proportion.", "The states at the Fermi level are averaged over about 0.1 eV.", "A label such as Y1 counts that element's sites, in the structure's order.", "The formation energy is relative to hcp Y (ferromagnetic in r²SCAN, unlike the real metal; the moments lower that metal by about 40 meV per Y atom), hcp Sc (ferromagnetic in r²SCAN, unlike the real metal; the moments lower that metal by about 40 meV per Sc atom) and ω-Zr (lower in r²SCAN than its usual form).", "Our list of phases has no other structure of this formula, so none was compared."], "caution": "Some of these results are doubtful; see the notes after them.", "structure": {"cell": {"a": 3.397, "c": 9.819}, "sites": [["Y", "1a", 0, 0, 0], ["Y", "1b", 0.5, 0.5, 0.2841], ["Sc", "1a", 0, 0, 0.5442], ["Zr", "1b", 0.5, 0.5, 0.7571]], "relaxed_in": "r²SCAN", "before_relaxation": {"source": "a calculated one from the Alexandria database", "space_group": "P4mm", "cell": {"a": 3.378, "c": 9.667}, "sites": [["Y", "1a", 0, 0, 0], ["Y", "1b", 0.5, 0.5, 0.2802], ["Sc", "1a", 0, 0, 0.5402], ["Zr", "1b", 0.5, 0.5, 0.7565]]}}, "values": {"formation_energy_eV_per_atom": 0.119, "energy_above_hull_meV_per_atom": 124, "cohesive_energy_eV_per_atom": 4.37, "band_gap_eV": 0.0, "states_at_fermi_level_per_eV_per_atom": 1.3, "unenhanced_sommerfeld_coefficient_mJ_per_K2_per_mol_of_atoms": 3.06, "density_g_per_cm3": 4.6, "volume_Å3_per_atom": 28.33, "magnetic_order": "antiferromagnetic", "kind_of_order_is_decided_in_this_method": true, "net_moment_μB_per_formula_unit": 0.0, "dimensions_of_bonding": 3, "is_polar": true, "nearest_neighbours_Å": {"Sc–Zr": 3.18, "Y–Zr": 3.39, "Y–Y": 3.4}, "neighbours": {"Y1": "4 Zr at 3.39 Å and 8 Y (4 at 3.40 and 4 at 3.68 Å) [cuboctahedron]", "Y2": "8 Y (4 at 3.40 and 4 at 3.68 Å) and 4 Sc at 3.51 Å [cuboctahedron]", "Sc": "4 Zr at 3.18 Å, 4 Sc at 3.40 Å and 4 Y at 3.51 Å [cuboctahedron]", "Zr": "4 Sc at 3.18 Å, 4 Y at 3.39 Å and 4 Zr at 3.40 Å [cuboctahedron]"}, "lowest_mixture_of_other_formulas": [{"formula": "Y", "share_of_atoms": 0.5}, {"formula": "ScZr8", "space_group": "P6/mmm", "share_of_atoms": 0.281, "formation_energy_eV_per_atom": -0.02, "structure_is_by_analogy": true}, {"formula": "Sc", "share_of_atoms": 0.219}], "energy_above_that_mixture_meV_per_atom": 124}, "notes_on_the_results": {"notes": ["DFT often gives a metal weak moments that the real one lacks, so this one's may not be real.", "In its magnetic order, a distortion strains the crystal by up to 0.2%, which is averaged out in the structure that is given."]}, "run_times": {"relaxation_and_ground_state": ["The learned potential PET-MAD, first guess at the structure, which DFT may not use (4 atoms): 11 s on 4 vCPUs (Intel Xeon).", "r²SCAN single point, 17 runs: from 6 s (4 atoms, 392 k-points, light settings) to 77 s (8 atoms, 192 k-points, spin-polarised, light settings) on 4 vCPUs, summing to 5.5 min.", "r²SCAN single point (8 atoms, 1,024 k-points, spin-polarised): 56 s on 16 vCPUs (Intel Xeon).", "r²SCAN relaxation, 4 runs (4 atoms, 324 k-points, spin-polarised): from 23 s (5 steps) to 30 s (6 steps) on 4 vCPUs (AMD EPYC), summing to 1.8 min.", "r²SCAN relaxation, 3 runs: from 24 s (4 atoms, 1,960 k-points, 6 steps) to 69 s (8 atoms, 1,024 k-points, spin-polarised, 5 steps) on 16 vCPUs, summing to 2.1 min.", "r²SCAN single point with band energies (8 atoms, 1,024 k-points, bands at 220 k-points, spin-polarised): 1.7 min on 16 vCPUs (Intel Xeon).", "Together these used 1.8 vCPU-hours."]}}